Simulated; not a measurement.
{"material": "amorphous SiO₂/largely crystalline HfO₂ with an oxide layer of 50% Nb and 50% Sn", "family": "dipole layers between amorphous silica and largely crystalline hafnia", "design": {"dopant": "Sn", "codopant": "Nb", "share": 50}, "added_cations_1e14_per_cm2": {"Nb": 3.63, "Sn": 3.63}, "method": "Learned potentials made this structure. NEP89 quenched the two films, and PET-MAD relaxed them, and then, with every mass set to 25 u, melted the middle of the stack at 5000 K, held it at 3200 K for 4.5 ps, cooled it to 1400 K in 9 ps and then to 100 K, and relaxed it. r²SCAN at 500 eV (PAW, Γ point, dipole correction) then relaxed it for up to 12 steps, towards 0.12 eV/Å. Atoms tagged 0 stayed where the potentials put them, and those tagged 2 moved as one body. The undoped stacks' and crystalline oxides' values were calculated beforehand in the DFT code, with the same PAW files. A threshold shift is the vacuum step of a blank, which is the same stack with a layer of HfO₂, less this stack's.", "check_against_measurements": "This method missed its check: for six elements, differences between mean shifts were 0.32 V off, where 0.25 was allowed and predicting no change gives 0.44. That supports a large change's direction, and not its size. The other quantities are unchecked. No measured shift was compared for Nb. No measured shift was compared for Sn.", "limits": "There is no silicon channel, gate metal or fixed charge, and the layer was put at the interface by hand. The potentials have no explicit long-range electrostatics. PET-MAD's energies favour large dipoles more than r²SCAN's do, so it probably exaggerates differences between layers. The slab's free faces can set its gap. The melt's height is fixed by an assumed volume for each oxide, which the added thickness mostly repeats.", "note": "This is one small glass. Its step scatters from glass to glass by 0.6 to 1.2 V, depending on the layer, so only the mean of many is a prediction. A state's shares are as the DFT code divides it among the atoms, and another division would give other shares.", "zero_of_the_shifts": "The blank only adds HfO₂ to HfO₂, which should shift nothing, yet its vacuum step lies 0.26 ± 0.05 V from that of the stack with no layer, for an unknown cause. So the zero of these shifts is unsure by about that much, and those from the blank were mostly more negative than the measured ones. This layer's mean shift is negative from the blank and positive from the stack with no layer, so the calculation doesn't show which way it moves a threshold.", "threshold_shift_of_all_cells_V": {"mean": -0.095, "standard_error": 0.073, "cells": 119, "mean_from_the_stack_with_no_layer": 0.182}, "left_out_of_the_mean_because": "the gap was under 0.2 eV", "r2SCAN": {"vacuum_step_hafnia_less_silica_eV": -3.835, "slab_gap_eV": 0.028, "highest_filled_state_shares": {"O": 0.92, "Si": 0.04, "Hf": 0.0, "Nb": 0.02, "Sn": 0.03}, "lowest_empty_state_shares": {"O": 0.54, "Si": 0.02, "Hf": 0.03, "Nb": 0.16, "Sn": 0.26}, "threshold_shift_V": 2.545, "largest_force_left_eV_per_angstrom": 0.103, "dopants": {"Nb": {"effective_coordination_number": 4.37, "oxygen_bond_angstrom": 1.919, "share_of_its_oxygens_on_Si": 0.06, "share_of_its_oxygens_on_Hf": 0.56}, "Sn": {"effective_coordination_number": 4.65, "oxygen_bond_angstrom": 2.009, "share_of_its_oxygens_on_Si": 0.18, "share_of_its_oxygens_on_Hf": 0.53}}, "Si_O_Si_bridges": 44, "oxygens_on_one_Si": 8, "O_O_bonds": 0}, "structure_from_the_learned_potentials": {"cell_angstrom": [10.5, 10.5, 30.0], "elements": "O Si O Si O O O Si Si Si Si O O O O O O O Si O O O O O O O O Si Si O O O Si Si Si Si O O O O O Si O Si Si O O Si O O O Si Si Si O O Si O O O O O O O O O O Si Si O O Si O O O Hf Hf O O O O Hf Hf O O Hf O O O Hf Hf O Hf O O O O O O Hf Hf Hf O Hf Hf O O O O O O O O O Hf Hf Hf O O O O Hf Hf O O O Hf O O Hf O Hf Hf O Hf O O O O Hf O O O O Nb O O O Nb O O O O Nb Sn O O O O Sn O Sn O Sn O O O O Nb O", "tags": "00011100100010000111001100100010110000110000111000011111110011111011111012211122112222122111112111222211121111111112222122222211112121212212222211111111111111111111111111", "positions_angstrom": [[5.39, 8.342, 5.987], [2.246, 3.444, 6.07], [2.34, 6.485, 8.055], [1.851, 9.32, 12.949], [9.647, 5.409, 11.575], [6.441, 9.55, 12.738], [1.194, 2.421, 5.353], [0.856, 8.887, 6.569], [8.485, 5.333, 12.675], [4.861, 2.137, 6.685], [2.404, 6.354, 6.426], [0.125, 1.775, 7.678], [9.762, 9.299, 10.449], [1.341, 10.381, 6.132], [5.27, 7.155, 8.302], [6.27, 3.005, 6.697], [5.158, 4.375, 8.545], [3.603, 3.48, 10.351], [2.723, 3.093, 13.959], [2.129, 9.854, 14.449], [3.773, 2.955, 5.778], [7.704, 4.504, 8.581], [8.947, 10.397, 12.689], [1.437, 4.338, 11.378], [3.962, 6.274, 6.057], [1.108, 8.76, 8.166], [2.588, 8.041, 10.151], [6.443, 4.4, 7.55], [5.823, 9.786, 6.6], [7.312, 9.922, 6.011], [7.519, 0.144, 10.54], [1.628, 7.661, 5.83], [4.371, 5.292, 12.973], [6.431, 3.079, 11.938], [0.986, 2.712, 8.658], [5.941, 8.342, 9.158], [6.418, 5.698, 6.558], [5.719, 9.681, 8.229], [3.734, 2.463, 15.109], [0.428, 8.432, 12.845], [4.353, 1.982, 8.236], [0.433, 1.247, 6.174], [5.031, 0.62, 6.127], [8.786, 10.09, 6.564], [10.213, 9.669, 11.962], [5.138, 8.326, 10.585], [3.945, 6.204, 11.664], [1.553, 7.498, 9.068], [9.752, 8.802, 6.301], [9.444, 0.815, 5.712], [1.853, 4.984, 5.735], [2.288, 2.979, 11.102], [0.263, 5.042, 10.476], [3.749, 7.749, 11.206], [2.73, 2.325, 12.521], [3.086, 4.664, 13.748], [7.397, 0.205, 12.165], [6.027, 2.693, 10.409], [0.121, 3.906, 9.305], [8.699, 10.322, 8.18], [7.537, 8.271, 9.423], [3.252, 8.63, 12.5], [5.129, 6.333, 13.93], [0.511, 6.513, 9.81], [1.584, 1.99, 9.999], [2.088, 3.343, 7.669], [5.958, 3.945, 20.889], [8.404, 9.644, 9.61], [4.8, 3.065, 9.396], [7.727, 3.98, 12.227], [6.804, 1.64, 12.63], [5.295, 6.881, 6.7], [1.586, 0.788, 17.104], [7.716, 0.54, 24.643], [7.388, 9.29, 22.83], [4.622, 5.766, 20.489], [7.276, 0.413, 19.352], [2.559, 3.518, 17.142], [10.157, 0.544, 24.592], [4.86, 9.296, 22.633], [0.761, 7.603, 20.957], [2.073, 4.209, 19.003], [1.026, 4.039, 23.118], [2.466, 4.038, 24.645], [4.907, 7.544, 24.592], [8.862, 5.79, 24.218], [8.454, 9.175, 18.942], [7.716, 4.039, 24.647], [2.139, 2.289, 22.831], [9.886, 2.352, 20.423], [6.37, 7.857, 13.697], [6.026, 2.038, 18.993], [6.954, 3.907, 18.978], [5.796, 9.415, 19.043], [2.466, 0.538, 24.644], [3.396, 0.6, 20.885], [8.763, 0.545, 20.69], [3.46, 1.991, 18.798], [7.388, 2.291, 22.831], [3.611, 5.789, 24.22], [3.612, 9.288, 24.218], [6.276, 4.041, 23.12], [6.262, 5.806, 19.173], [10.018, 5.741, 20.561], [9.922, 9.238, 20.472], [2.138, 9.29, 22.83], [0.702, 4.013, 20.956], [5.95, 7.623, 20.973], [0.797, 2.381, 18.992], [7.599, 0.071, 17.092], [5.168, 3.902, 17.641], [0.123, 4.337, 17.025], [8.733, 4.191, 20.098], [0.761, 9.271, 18.95], [4.604, 2.242, 20.525], [1.025, 0.54, 23.119], [8.862, 2.29, 24.22], [10.157, 4.045, 24.589], [10.111, 2.297, 22.634], [8.738, 7.292, 20.469], [7.717, 7.539, 24.644], [1.026, 7.54, 23.116], [8.862, 9.289, 24.219], [2.466, 7.538, 24.643], [10.11, 9.299, 22.633], [10.11, 5.798, 22.633], [4.52, 9.361, 20.632], [0.836, 5.892, 19.056], [8.918, 6.892, 17.226], [2.126, 7.587, 19.262], [2.138, 5.788, 22.83], [2.012, 0.574, 19.288], [6.276, 7.54, 23.119], [5.997, 0.511, 21.009], [6.275, 0.539, 23.118], [8.46, 2.059, 18.651], [7.389, 5.789, 22.832], [10.157, 7.545, 24.589], [3.457, 7.536, 20.781], [3.611, 2.289, 24.22], [4.861, 2.295, 22.636], [4.906, 4.044, 24.591], [4.907, 0.541, 24.591], [4.86, 5.798, 22.635], [4.366, 2.447, 16.91], [7.585, 6.673, 12.69], [9.442, 2.004, 15.752], [6.235, 2.155, 15.959], [7.888, 1.956, 16.687], [3.25, 9.389, 19.027], [4.52, 0.332, 16.972], [10.118, 9.213, 16.259], [1.155, 10.488, 12.011], [4.758, 9.03, 17.049], [1.53, 9.516, 16.232], [2.814, 8.189, 16.969], [9.05, 5.16, 14.239], [7.81, 4.024, 17.091], [3.44, 4.009, 20.526], [7.105, 7.62, 19.302], [5.151, 8.736, 15.349], [0.857, 2.602, 16.394], [3.333, 5.925, 18.87], [9.128, 5.22, 16.16], [5.231, 3.956, 12.602], [1.23, 2.894, 14.527], [7.868, 8.298, 14.985], [6.528, 7.932, 17.341], [8.381, 8.684, 16.645], [0.719, 0.553, 20.899]]}, "structure_after_r2SCAN": {"cell_angstrom": [10.5, 10.5, 30.0], "elements": "O Si O Si O O O Si Si Si Si O O O O O O O Si O O O O O O O O Si Si O O O Si Si Si Si O O O O O Si O Si Si O O Si O O O Si Si Si O O Si O O O O O O O O O O Si Si O O Si O O O Hf Hf O O O O Hf Hf O O Hf O O O Hf Hf O Hf O O O O O O Hf Hf Hf O Hf Hf O O O O O O O O O Hf Hf Hf O O O O Hf Hf O O O Hf O O Hf O Hf Hf O Hf O O O O Hf O O O O Nb O O O Nb O O O O Nb Sn O O O O Sn O Sn O Sn O O O O Nb O", "tags": "00011100100010000111001100100010110000110000111000011111110011111011111012211122112222122111112111222211121111111112222122222211112121212212222211111111111111111111111111", "positions_angstrom": [[5.39, 8.342, 5.987], [2.246, 3.444, 6.07], [2.34, 6.485, 8.055], [1.894, 9.375, 12.892], [9.702, 5.425, 11.593], [6.564, 9.62, 12.751], [1.194, 2.421, 5.353], [0.856, 8.887, 6.569], [8.485, 5.324, 12.61], [4.861, 2.137, 6.685], [2.404, 6.354, 6.426], [0.125, 1.775, 7.678], [9.767, 9.312, 10.459], [1.341, 10.381, 6.132], [5.27, 7.155, 8.302], [6.27, 3.005, 6.697], [5.158, 4.375, 8.545], [3.579, 3.534, 10.312], [2.74, 3.094, 13.887], [2.175, 9.955, 14.387], [3.773, 2.955, 5.778], [7.704, 4.504, 8.581], [9.039, 10.537, 12.668], [1.434, 4.312, 11.396], [3.962, 6.274, 6.057], [1.108, 8.76, 8.166], [2.589, 8.073, 10.14], [6.443, 4.4, 7.55], [5.823, 9.786, 6.6], [7.312, 9.922, 6.011], [7.568, 0.208, 10.531], [1.628, 7.661, 5.83], [4.369, 5.309, 12.94], [6.417, 3.104, 11.882], [0.986, 2.712, 8.658], [5.941, 8.342, 9.158], [6.418, 5.698, 6.558], [5.719, 9.681, 8.229], [3.748, 2.421, 15.02], [0.452, 8.523, 12.864], [4.353, 1.982, 8.236], [0.433, 1.247, 6.174], [5.031, 0.62, 6.127], [8.786, 10.09, 6.564], [10.259, 9.745, 11.934], [5.162, 8.307, 10.612], [3.905, 6.202, 11.641], [1.553, 7.498, 9.068], [9.752, 8.802, 6.301], [9.444, 0.815, 5.712], [1.853, 4.984, 5.735], [2.297, 2.977, 11.065], [0.286, 5.034, 10.472], [3.745, 7.748, 11.18], [2.791, 2.32, 12.468], [3.102, 4.67, 13.744], [7.479, 0.295, 12.148], [5.962, 2.649, 10.403], [0.121, 3.906, 9.305], [8.699, 10.322, 8.18], [7.531, 8.297, 9.463], [3.277, 8.636, 12.488], [5.135, 6.37, 13.874], [0.536, 6.514, 9.835], [1.587, 1.978, 9.99], [2.088, 3.343, 7.669], [5.865, 3.87, 20.817], [8.41, 9.664, 9.611], [4.774, 3.072, 9.372], [7.695, 4.051, 12.036], [6.864, 1.714, 12.628], [5.295, 6.881, 6.7], [1.503, 0.695, 17.026], [7.608, 0.443, 24.554], [7.28, 9.193, 22.74], [4.548, 5.666, 20.379], [7.212, 0.329, 19.284], [2.523, 3.409, 17.041], [10.048, 0.448, 24.503], [4.751, 9.199, 22.544], [0.69, 7.5, 20.881], [2.007, 4.122, 18.857], [0.917, 3.942, 23.029], [2.357, 3.941, 24.555], [4.798, 7.447, 24.502], [8.753, 5.693, 24.129], [8.382, 9.091, 18.904], [7.608, 3.942, 24.558], [2.03, 2.192, 22.741], [9.806, 2.264, 20.315], [6.402, 7.872, 13.586], [5.982, 1.962, 18.957], [6.89, 3.818, 18.848], [5.738, 9.342, 18.97], [2.358, 0.442, 24.555], [3.321, 0.516, 20.802], [8.686, 0.454, 20.638], [3.398, 1.912, 18.718], [7.28, 2.194, 22.742], [3.502, 5.692, 24.13], [3.503, 9.191, 24.129], [6.167, 3.944, 23.03], [6.191, 5.711, 19.081], [9.943, 5.644, 20.456], [9.855, 9.148, 20.387], [2.03, 9.193, 22.741], [0.609, 3.928, 20.89], [5.891, 7.528, 20.873], [0.746, 2.288, 18.933], [7.571, -0.024, 17.046], [5.136, 3.814, 17.567], [0.085, 4.234, 16.962], [8.666, 4.101, 20.006], [0.692, 9.182, 18.891], [4.525, 2.166, 20.428], [0.916, 0.443, 23.03], [8.754, 2.193, 24.131], [10.048, 3.948, 24.499], [10.002, 2.2, 22.545], [8.664, 7.198, 20.404], [7.608, 7.442, 24.554], [0.917, 7.443, 23.027], [8.753, 9.192, 24.13], [2.357, 7.441, 24.553], [10.001, 9.202, 22.543], [10.001, 5.702, 22.544], [4.452, 9.276, 20.528], [0.769, 5.809, 18.963], [8.74, 6.821, 17.361], [2.062, 7.496, 19.174], [2.03, 5.691, 22.74], [1.946, 0.491, 19.199], [6.167, 7.443, 23.029], [5.915, 0.418, 20.939], [6.166, 0.442, 23.028], [8.424, 1.942, 18.588], [7.28, 5.692, 22.743], [10.048, 7.448, 24.5], [3.39, 7.438, 20.68], [3.502, 2.192, 24.131], [4.752, 2.198, 22.546], [4.798, 3.947, 24.502], [4.798, 0.444, 24.501], [4.751, 5.701, 22.545], [4.354, 2.347, 16.805], [7.633, 6.699, 12.64], [9.458, 1.826, 15.668], [6.227, 2.053, 15.895], [7.889, 1.875, 16.598], [3.173, 9.298, 18.956], [4.477, 0.299, 16.933], [10.128, 8.986, 16.213], [1.226, 10.524, 11.925], [4.723, 8.972, 16.921], [1.506, 9.45, 16.095], [2.796, 8.146, 16.855], [8.948, 4.998, 14.184], [7.822, 3.906, 17.026], [3.354, 3.925, 20.412], [7.063, 7.5, 19.177], [5.127, 8.788, 15.226], [0.817, 2.521, 16.263], [3.273, 5.841, 18.757], [9.106, 5.223, 16.112], [5.237, 3.975, 12.598], [1.238, 2.884, 14.429], [7.827, 8.159, 14.988], [6.41, 7.87, 17.252], [8.349, 8.623, 16.628], [0.646, 0.458, 20.821]]}, "run_times": ["melt and quench of 2 cells with the learned potential PET-MAD, 64 runs (170 atoms): 2,131 to 8,545 s each on 4 vCPUs (AMD EPYC, Intel Xeon).", "r²SCAN relaxation, 128 runs (170 atoms): 104 to 881 s each on 16 vCPUs (AMD EPYC, Intel Xeon).", "HSE06 single point, 3 runs (170 atoms): 659 to 1,040 s each on 16 vCPUs (AMD EPYC, Intel Xeon)."]}